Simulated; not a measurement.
{"formula": "AcOsH5", "space_group": "Cmcm", "property": "refractive index and optical absorption", "method": {"name": "r²SCAN by independent particles, moved to HSE06's gap, without excitons, local fields, phonons or spin–orbit coupling", "program": "dft", "known_error": "In our tests on 54 crystals with direct gaps over 1.2 eV, it missed the refractive index measured below the gap by 3% on average, while Abbe numbers were about a quarter too high, and absorption near the edge was often only half the measured."}, "notes": ["If p, d or f levels of Os form a band edge, spin–orbit coupling mixes them, which can shrink the spread between polarisations.", "If this gap lies between the filled and the empty d levels of Os, excitations within that shell can absorb light far below it.", "The onsets share the error of HSE06's gap. In our tests on 13 compounds of Ru, Rh or Os without moments, to which it gave under 2.3 eV, HSE06's gap was always wider than the measured one, by 0.35 eV on average.", "Coordinates of k are in the reciprocal axes of the conventional cell.", "The remaining notes are on the crystal's structure and ground state.", "The gap in r²SCAN is typically 20 to 30% too narrow, by our tests.", "With spin–orbit coupling a gap in r²SCAN is usually too narrow, so it needn't be nearer the real one than the gap without."], "caution": "Some of these results are doubtful; see the notes after them.", "values": {"refractive_index_at_long_wavelengths": 2.53, "electronic_permittivity": 6.38, "refractive_index_at_589_nm": 2.73, "refractive_index_at_589_nm_by_polarisation": {"along a": 2.55, "along b": 2.57, "along c": 3.05}, "birefringence_at_long_wavelengths": 0.244, "birefringence_at_589_nm": 0.504, "abbe_number": null, "onset_of_direct_absorption_at_1_per_μm_eV": 2.64, "onset_above_band_gap_eV": 0.01, "onset_of_direct_absorption_at_10_per_μm_eV": 2.7, "direct_absorption_at_589_nm_per_μm": 0, "efficiency_of_an_ideal_solar_cell_0.5_μm_thick_by_direct_absorption_percent": 9.9}, "structure": {"cell": {"a": 5.207, "b": 8.818, "c": 6.591}, "sites": [["Ac", "4c", 0, 0.3393, 0.25], ["Os", "4a", 0, 0, 0], ["H", "4c", 0, 0.9126, 0.25], ["H", "16h", 0.2409, 0.12, 0.0668]], "relaxed_in": "r²SCAN", "starting_structure": "a guess, made by putting other elements into another crystal's structure, and relaxing or resizing it with learned potentials"}, "ground_state": {"method": "r²SCAN", "program": "dft", "energy_above_hull_meV_per_atom": 0, "magnetic_order": "none"}, "notes_on_the_results": {"notes": ["Every transition is moved up by 0.82 eV, which makes the least direct gap 2.64 eV, as in HSE06. That is also its band gap, to within 0.02 eV.", "The transition across r²SCAN's least direct gap, at a point near k = (0, 0.11, 0.23), is allowed: its Kane energy 2|p|²/m is 1.14 eV, as a mean over polarisations (0.00 along a, 0.01 along b and 3.4 along c).", "Some polarisation reaches 1 per μm at 2.64 eV, and at 3.29 eV all of them do, a spread of 0.65 eV. By axis, it is first reached at 2.96 eV along a, 3.29 eV along b and 2.64 eV along c.", "Up to 10 eV, the mean ε₂, smoothed by 0.1 eV, has peaks of 4.1 at 3.1 eV, 8.2 at 6.5 eV and 8.6 at 7.6 eV.", "The mean index rises by 0.3321 from 656 to 486 nm, for an Abbe number of 5.2, which doesn't count, since the crystal absorbs at or near those wavelengths.", "Sunlight (AM1.5G) offers 4.7 mA/cm² above the band gap of 2.63 eV, of which a film 500 nm thick on a mirror, with no reflection at its front, absorbs 4.6. With only the radiative loss of a perfect absorber with that gap, a film's efficiency would be 9.9%.", "Spin–orbit coupling, which is left out, narrows the least direct gap by 0.11 eV, and may move the onsets by as much."]}, "run_times": {"this_property": ["HSE06 single point with band energies (14 atoms, 84 k-points, bands at 9 k-points): 17 s on 16 vCPUs (AMD EPYC).", "r²SCAN single point with independent-particle optics, 2 runs (14 atoms, 128 k-points): 17 s (1 k-point for the optics, 54 empty bands) and 5.8 min (71 empty bands, k·p interpolation between the k-points) on 4 vCPUs (Intel Xeon).", "Together these used 29 vCPU-minutes."]}}